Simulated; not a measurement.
{"material": "amorphous Al₀.₆Mg₀.₄O₁.₃ on GaN", "family": "amorphous insulators on GaN and silicon carbide", "design": {"channel": "GaN", "host": "Al", "guest": "Mg", "share": 0.4, "nitrogen": 0}, "what": "one periodic stack of amorphous Al₀.₆Mg₀.₄O₁.₃ and GaN(0001), with two interfaces", "formula": "Al34Ga120Mg23H18N120O83", "method": "Quenched from the melt with the learned potential PET-MAD, and partly relaxed in r²SCAN with the channel's inner planes held. The barriers use this stack's line-up, HSE06 edges for the channel, and dielectric-dependent PBE0 edges for the vibrating glass. The channel is two mirrored halves, whose backs are capped with hydrogen and face each other across a gap.", "check_against_measurements": {"summary": "Barriers for holes were compared with 18 photoemission values from three groups, mostly of simple oxides on GaN. A change of insulator within one group's values was 0.63 eV off, against 1.03 eV for predicting no change, but among the metal oxides alone it was hardly better than predicting no change. Barriers for electrons failed the same check (1.6 eV off, no better than no change), and oxynitrides, the interface's own dipole and the other properties are unchecked.", "properties": {"barrier for holes": {"bar": "missed, with an error in a change of 0.63 eV, where 0.5 was allowed and predicting no change gives 1.03", "least_change_taken_as_resolved": "0.65 eV"}}, "failed": {"barrier for electrons": "an error in a change of 1.63 eV, against a bar of 0.50 and 1.60 for predicting no change"}}, "known_limit": "Against 12 measured cases on GaN and SiC, ten of this method's conduction edges were within about 0.8 eV, as often high as low. MgO's was about 3 eV too low, and that of an oxide of Al and Ti 1.5 eV too high. So a change in the barrier for electrons between insulators was no better than predicting none.", "caveats": ["By our own rule, a cell is partly crystallised if its cations' strongest Bragg peak is over half a perfect crystal's. Glassy ones have 0.15 to 0.4 of it, and some lie between.", "The hybrid's gaps of these glasses can miss those of real films by about 2 eV either way. Silica's is 9.9 eV against a measured 8.9 (Afanas'ev and Stesmans, 2000), and MgO's barriers on GaN are 2.3 eV for holes and 0.1 for electrons, against a measured 1.2 and 2.8 (Supardan and colleagues, 2019)."], "against_photoemission": "This very pair wasn't compared. In the check's Al₂O₃ on GaN, the insulator's conduction edge over the channel's valence edge is 0.13 eV above the median of 3 series of measurements (whose values span 0.8 eV), and the barrier for holes is within 0.1 eV of the median of 2 series of measurements (whose values span 0.8 eV). In the check's Al₀.₆₄Ti₀.₃₆O₁.₆₈ on GaN, the insulator's conduction edge over the channel's valence edge is 1.55 eV above one group's measured value, and the barrier for holes is 0.66 eV above one group's measured value. This design may miss by another amount.", "quench_ps": 14.1, "partly_crystallised": false, "strongest_bragg_peak_of_the_cations": 0.159, "barriers_ev": {"electrons": 1.983, "holes": 1.717}, "r2scan_gap_at_one_k_point_ev": 2.238, "largest_force_left_ev_angstrom": 0.112, "structure_from_learned_potential": {"lattice_angstrom": [[9.567, 5.524, 0.0], [-9.567, 5.524, 0.0], [0.0, 0.0, 46.595]], "sites_fractional": [["Ga", 0.9976, 0.498, 0.5999], ["Ga", 0.1608, 0.8283, 0.6014], ["Ga", 0.9935, 0.9935, 0.6033], ["Ga", 0.1646, 0.3276, 0.6005], ["Ga", 0.3323, 0.664, 0.6007], ["Ga", 0.3263, 0.1584, 0.6044], ["Ga", 0.4986, 0.496, 0.5998], ["Ga", 0.6633, 0.8324, 0.599], ["Ga", 0.4995, 0.9994, 0.6035], ["Ga", 0.659, 0.3266, 0.6032], ["Ga", 0.8311, 0.6624, 0.6014], ["Ga", 0.8346, 0.1635, 0.6026], ["N", 0.1667, 0.6653, 0.5878], ["N", 0.331, 0.9958, 0.5897], ["N", 0.1624, 0.1598, 0.5888], ["N", 0.3324, 0.4971, 0.5875], ["N", 0.4945, 0.8322, 0.5875], ["N", 0.4915, 0.3252, 0.5886], ["N", 0.6663, 0.6649, 0.5878], ["N", 0.832, 0.9968, 0.5876], ["N", 0.6672, 0.1657, 0.589], ["N", 0.8277, 0.4933, 0.5884], ["N", 0.9949, 0.8288, 0.5878], ["N", 0.998, 0.3309, 0.5882], ["Ga", 0.1671, 0.6671, 0.5459], ["Ga", 0.3335, 0.9999, 0.5471], ["Ga", 0.1664, 0.1651, 0.5467], ["Ga", 0.3332, 0.4997, 0.5458], ["Ga", 0.4989, 0.8339, 0.5459], ["Ga", 0.4985, 0.3313, 0.5465], ["Ga", 0.6672, 0.6667, 0.5458], ["Ga", 0.8343, 0.0002, 0.5461], ["Ga", 0.667, 0.1668, 0.547], ["Ga", 0.832, 0.4986, 0.5463], ["Ga", 0.9992, 0.8331, 0.5463], ["Ga", 0.9993, 0.3324, 0.5462], ["N", 0.0, 0.5, 0.5327], ["N", 0.1667, 0.8333, 0.5327], ["N", 0.0, 0.0, 0.5327], ["N", 0.1667, 0.3333, 0.5327], ["N", 0.3333, 0.6667, 0.5327], ["N", 0.3333, 0.1667, 0.5327], ["N", 0.5, 0.5, 0.5327], ["N", 0.6667, 0.8333, 0.5327], ["N", 0.5, 0.0, 0.5327], ["N", 0.6667, 0.3333, 0.5327], ["N", 0.8333, 0.6667, 0.5327], ["N", 0.8333, 0.1667, 0.5327], ["Ga", 0.0, 0.5, 0.4907], ["Ga", 0.1667, 0.8333, 0.4907], ["Ga", 0.0, 0.0, 0.4907], ["Ga", 0.1667, 0.3333, 0.4907], ["Ga", 0.3333, 0.6667, 0.4907], ["Ga", 0.3333, 0.1667, 0.4907], ["Ga", 0.5, 0.5, 0.4907], ["Ga", 0.6667, 0.8333, 0.4907], ["Ga", 0.5, 0.0, 0.4907], ["Ga", 0.6667, 0.3333, 0.4907], ["Ga", 0.8333, 0.6667, 0.4907], ["Ga", 0.8333, 0.1667, 0.4907], ["N", 0.1667, 0.6667, 0.4769], ["N", 0.3333, 1.0, 0.4769], ["N", 0.1667, 0.1667, 0.4769], ["N", 0.3333, 0.5, 0.4769], ["N", 0.5, 0.8333, 0.4769], ["N", 0.5, 0.3333, 0.4769], ["N", 0.6667, 0.6667, 0.4769], ["N", 0.8333, 1.0, 0.4769], ["N", 0.6667, 0.1667, 0.4769], ["N", 0.8333, 0.5, 0.4769], ["N", 0.0, 0.8333, 0.4769], ["N", 1.0, 0.3333, 0.4769], ["Ga", 0.1667, 0.6667, 0.4349], ["Ga", 0.3333, 1.0, 0.4349], ["Ga", 0.1667, 0.1667, 0.4349], ["Ga", 0.3333, 0.5, 0.4349], ["Ga", 0.5, 0.8333, 0.4349], ["Ga", 0.5, 0.3333, 0.4349], ["Ga", 0.6667, 0.6667, 0.4349], ["Ga", 0.8333, 1.0, 0.4349], ["Ga", 0.6667, 0.1667, 0.4349], ["Ga", 0.8333, 0.5, 0.4349], ["Ga", 0.0, 0.8333, 0.4349], ["Ga", 1.0, 0.3333, 0.4349], ["N", 0.0, 0.5, 0.4212], ["N", 0.1667, 0.8333, 0.4212], ["N", 0.0, 0.0, 0.4212], ["N", 0.1667, 0.3333, 0.4212], ["N", 0.3333, 0.6667, 0.4212], ["N", 0.3333, 0.1667, 0.4212], ["N", 0.5, 0.5, 0.4212], ["N", 0.6667, 0.8333, 0.4212], ["N", 0.5, 0.0, 0.4212], ["N", 0.6667, 0.3333, 0.4212], ["N", 0.8333, 0.6667, 0.4212], ["N", 0.8333, 0.1667, 0.4212], ["Ga", 0.0, 0.5, 0.3792], ["Ga", 0.1667, 0.8333, 0.3792], ["Ga", 0.0, 0.0, 0.3792], ["Ga", 0.1667, 0.3333, 0.3792], ["Ga", 0.3333, 0.6667, 0.3792], ["Ga", 0.3333, 0.1667, 0.3792], ["Ga", 0.5, 0.5, 0.3792], ["Ga", 0.6667, 0.8333, 0.3792], ["Ga", 0.5, 0.0, 0.3792], ["Ga", 0.6667, 0.3333, 0.3792], ["Ga", 0.8333, 0.6667, 0.3792], ["Ga", 0.8333, 0.1667, 0.3792], ["N", 0.1667, 0.6667, 0.3655], ["N", 0.3333, 1.0, 0.3655], ["N", 0.1667, 0.1667, 0.3655], ["N", 0.3333, 0.5, 0.3655], ["N", 0.5, 0.8333, 0.3655], ["N", 0.5, 0.3333, 0.3655], ["N", 0.6667, 0.6667, 0.3655], ["N", 0.8333, 1.0, 0.3655], ["N", 0.6667, 0.1667, 0.3655], ["N", 0.8333, 0.5, 0.3655], ["N", 0.0, 0.8333, 0.3655], ["N", 1.0, 0.3333, 0.3655], ["H", 0.3333, 1.0, 0.3436], ["H", 0.1667, 0.1667, 0.3436], ["H", 0.3333, 0.5, 0.3436], ["H", 0.5, 0.8333, 0.3436], ["H", 0.6667, 0.6667, 0.3436], ["H", 0.6667, 0.1667, 0.3436], ["H", 0.8333, 0.5, 0.3436], ["H", 0.0, 0.8333, 0.3436], ["H", 1.0, 0.3333, 0.3436], ["Ga", 0.0116, 0.5088, 0.0002], ["Ga", 0.1727, 0.8412, 0.0005], ["Ga", 0.0058, 0.0073, 0.001], ["Ga", 0.1745, 0.3406, 0.0006], ["Ga", 0.3417, 0.674, 0.0008], ["Ga", 0.3417, 0.1701, 0.9994], ["Ga", 0.5098, 0.5086, 0.0], ["Ga", 0.6694, 0.838, 0.0], ["Ga", 0.5024, 0.0069, 0.0015], ["Ga", 0.6718, 0.3393, 0.9989], ["Ga", 0.8385, 0.6747, 0.0001], ["Ga", 0.8384, 0.1722, 0.999], ["N", 0.1739, 0.675, 0.0138], ["N", 0.3353, 0.004, 0.0153], ["N", 0.1738, 0.173, 0.0131], ["N", 0.3405, 0.5048, 0.0137], ["N", 0.5057, 0.8398, 0.0145], ["N", 0.506, 0.3396, 0.0136], ["N", 0.6737, 0.6744, 0.0145], ["N", 0.8374, 0.0056, 0.0129], ["N", 0.6738, 0.1731, 0.0133], ["N", 0.8417, 0.5081, 0.0125], ["N", 0.0047, 0.84, 0.0139], ["N", 0.005, 0.3376, 0.0137], ["Ga", 0.1677, 0.6679, 0.0558], ["Ga", 0.3333, 0.0005, 0.0563], ["Ga", 0.1683, 0.1678, 0.0555], ["Ga", 0.3346, 0.5006, 0.0558], ["Ga", 0.5009, 0.8342, 0.0559], ["Ga", 0.5007, 0.334, 0.0554], ["Ga", 0.6676, 0.6675, 0.0559], ["Ga", 0.8335, 0.0007, 0.0554], ["Ga", 0.6679, 0.1677, 0.0554], ["Ga", 0.8342, 0.5008, 0.0551], ["Ga", 0.0005, 0.8338, 0.0558], ["Ga", 0.0004, 0.3336, 0.0556], ["N", 0.0, 0.5, 0.0695], ["N", 0.1667, 0.8333, 0.0695], ["N", 0.0, 0.0, 0.0695], ["N", 0.1667, 0.3333, 0.0695], ["N", 0.3333, 0.6667, 0.0695], ["N", 0.3333, 0.1667, 0.0695], ["N", 0.5, 0.5, 0.0695], ["N", 0.6667, 0.8333, 0.0695], ["N", 0.5, 0.0, 0.0695], ["N", 0.6667, 0.3333, 0.0695], ["N", 0.8333, 0.6667, 0.0695], ["N", 0.8333, 0.1667, 0.0695], ["Ga", 0.0, 0.5, 0.1115], ["Ga", 0.1667, 0.8333, 0.1115], ["Ga", 0.0, 0.0, 0.1115], ["Ga", 0.1667, 0.3333, 0.1115], ["Ga", 0.3333, 0.6667, 0.1115], ["Ga", 0.3333, 0.1667, 0.1115], ["Ga", 0.5, 0.5, 0.1115], ["Ga", 0.6667, 0.8333, 0.1115], ["Ga", 0.5, 0.0, 0.1115], ["Ga", 0.6667, 0.3333, 0.1115], ["Ga", 0.8333, 0.6667, 0.1115], ["Ga", 0.8333, 0.1667, 0.1115], ["N", 0.1667, 0.6667, 0.1252], ["N", 0.3333, 1.0, 0.1252], ["N", 0.1667, 0.1667, 0.1252], ["N", 0.3333, 0.5, 0.1252], ["N", 0.5, 0.8333, 0.1252], ["N", 0.5, 0.3333, 0.1252], ["N", 0.6667, 0.6667, 0.1252], ["N", 0.8333, 1.0, 0.1252], ["N", 0.6667, 0.1667, 0.1252], ["N", 0.8333, 0.5, 0.1252], ["N", 0.0, 0.8333, 0.1252], ["N", 1.0, 0.3333, 0.1252], ["Ga", 0.1667, 0.6667, 0.1672], ["Ga", 0.3333, 1.0, 0.1672], ["Ga", 0.1667, 0.1667, 0.1672], ["Ga", 0.3333, 0.5, 0.1672], ["Ga", 0.5, 0.8333, 0.1672], ["Ga", 0.5, 0.3333, 0.1672], ["Ga", 0.6667, 0.6667, 0.1672], ["Ga", 0.8333, 1.0, 0.1672], ["Ga", 0.6667, 0.1667, 0.1672], ["Ga", 0.8333, 0.5, 0.1672], ["Ga", 0.0, 0.8333, 0.1672], ["Ga", 1.0, 0.3333, 0.1672], ["N", 0.0, 0.5, 0.181], ["N", 0.1667, 0.8333, 0.181], ["N", 0.0, 0.0, 0.181], ["N", 0.1667, 0.3333, 0.181], ["N", 0.3333, 0.6667, 0.181], ["N", 0.3333, 0.1667, 0.181], ["N", 0.5, 0.5, 0.181], ["N", 0.6667, 0.8333, 0.181], ["N", 0.5, 0.0, 0.181], ["N", 0.6667, 0.3333, 0.181], ["N", 0.8333, 0.6667, 0.181], ["N", 0.8333, 0.1667, 0.181], ["Ga", 0.0, 0.5, 0.223], ["Ga", 0.1667, 0.8333, 0.223], ["Ga", 0.0, 0.0, 0.223], ["Ga", 0.1667, 0.3333, 0.223], ["Ga", 0.3333, 0.6667, 0.223], ["Ga", 0.3333, 0.1667, 0.223], ["Ga", 0.5, 0.5, 0.223], ["Ga", 0.6667, 0.8333, 0.223], ["Ga", 0.5, 0.0, 0.223], ["Ga", 0.6667, 0.3333, 0.223], ["Ga", 0.8333, 0.6667, 0.223], ["Ga", 0.8333, 0.1667, 0.223], ["N", 0.1667, 0.6667, 0.2367], ["N", 0.3333, 1.0, 0.2367], ["N", 0.1667, 0.1667, 0.2367], ["N", 0.3333, 0.5, 0.2367], ["N", 0.5, 0.8333, 0.2367], ["N", 0.5, 0.3333, 0.2367], ["N", 0.6667, 0.6667, 0.2367], ["N", 0.8333, 1.0, 0.2367], ["N", 0.6667, 0.1667, 0.2367], ["N", 0.8333, 0.5, 0.2367], ["N", 0.0, 0.8333, 0.2367], ["N", 1.0, 0.3333, 0.2367], ["H", 0.3333, 1.0, 0.2586], ["H", 0.1667, 0.1667, 0.2586], ["H", 0.3333, 0.5, 0.2586], ["H", 0.5, 0.8333, 0.2586], ["H", 0.6667, 0.6667, 0.2586], ["H", 0.6667, 0.1667, 0.2586], ["H", 0.8333, 0.5, 0.2586], ["H", 0.0, 0.8333, 0.2586], ["H", 1.0, 0.3333, 0.2586], ["O", 0.4589, 0.1515, 0.819], ["O", 0.4923, 0.1007, 0.8729], ["Al", 0.0118, 0.2423, 0.7469], ["Al", 0.5085, 0.5318, 0.7057], ["Al", 0.5606, 0.2406, 0.8491], ["O", 0.4938, 0.932, 0.8051], ["O", 0.9557, 0.0807, 0.7599], ["O", 0.7336, 0.976, 0.6886], ["O", 0.0375, 0.508, 0.9604], ["O", 0.0323, 0.5293, 0.6396], ["Mg", 0.9027, 0.3915, 0.6999], ["O", 0.5283, 0.5275, 0.6401], ["Mg", 0.0287, 0.5263, 0.7675], ["O", 0.0485, 0.2963, 0.8527], ["O", 0.3253, 0.8621, 0.7446], ["O", 0.5304, 0.0204, 0.6428], ["O", 0.1308, 0.1127, 0.6886], ["O", 0.8327, 0.4328, 0.7396], ["O", 0.2001, 0.3655, 0.7429], ["O", 0.6117, 0.698, 0.8], ["O", 0.6291, 0.6408, 0.8557], ["Mg", 0.9423, 0.0833, 0.6727], ["O", 0.5732, 0.8123, 0.7453], ["O", 0.9469, 0.7647, 0.8505], ["O", 0.7697, 0.689, 0.7496], ["Al", 0.5581, 0.8248, 0.7077], ["Al", 0.3477, 0.4552, 0.7665], ["O", 0.3653, 0.8739, 0.9177], ["O", 0.1442, 0.9877, 0.7476], ["Mg", 0.0774, 0.6943, 0.84], ["Al", 0.8062, 0.4226, 0.8135], ["O", 0.9957, 0.9817, 0.6427], ["Mg", 0.7865, 0.7823, 0.8285], ["O", 0.9515, 0.323, 0.7703], ["O", 0.9936, 0.8379, 0.9082], ["Mg", 0.0947, 0.9432, 0.8288], ["Mg", 0.5641, 0.5116, 0.8192], ["O", 0.7791, 0.5496, 0.8871], ["Al", 0.1616, 0.4883, 0.6531], ["O", 0.8482, 0.3261, 0.9051], ["O", 0.9503, 0.6013, 0.6928], ["Al", 0.66, 0.4936, 0.6561], ["Al", 0.5445, 0.0957, 0.7907], ["O", 0.376, 0.6779, 0.7109], ["Al", 0.8463, 0.4408, 0.8788], ["O", 0.6336, 0.4889, 0.6933], ["O", 0.3711, 0.1649, 0.9612], ["Mg", 0.2678, 0.6813, 0.8798], ["Al", 0.1952, 0.5202, 0.946], ["O", 0.2146, 0.828, 0.8693], ["Al", 0.8789, 0.6966, 0.7779], ["O", 0.0204, 0.5217, 0.8668], ["O", 0.8693, 0.1878, 0.958], ["Al", 0.2316, 0.4972, 0.7131], ["O", 0.7022, 0.269, 0.7929], ["Al", 0.5971, 0.5052, 0.8818], ["O", 0.6875, 0.7003, 0.9081], ["Al", 0.6706, 0.998, 0.6541], ["O", 0.4977, 0.535, 0.7434], ["Mg", 0.856, 0.3752, 0.9455], ["O", 0.405, 0.3718, 0.7914], ["Al", 0.6227, 0.7007, 0.7618], ["O", 0.1649, 0.5883, 0.7372], ["Mg", 0.2104, 0.8847, 0.7734], ["O", 0.1653, 0.3401, 0.6399], ["Al", 0.5037, 0.6654, 0.6535], ["Mg", 0.5263, 0.1638, 0.6708], ["O", 0.553, 0.527, 0.9612], ["O", 0.85, 0.7266, 0.9602], ["O", 0.8261, 0.6247, 0.6418], ["O", 0.746, 0.344, 0.8478], ["Al", 0.3353, 0.9946, 0.9435], ["O", 0.6215, 0.3327, 0.6418], ["Al", 0.784, 0.2825, 0.7591], ["Al", 0.4876, 0.9558, 0.8904], ["O", 0.3405, 0.4377, 0.6916], ["O", 0.7716, 0.5569, 0.8034], ["O", 0.4669, 0.8286, 0.8641], ["Al", 0.087, 0.4567, 0.8373], ["Mg", 0.1157, 0.731, 0.7199], ["O", 0.1008, 0.449, 0.6875], ["Al", 0.1381, 0.9736, 0.6596], ["O", 0.4759, 0.99, 0.9633], ["O", 0.0253, 0.7039, 0.7615], ["Mg", 0.3662, 0.9264, 0.8371], ["O", 0.3414, 0.6611, 0.9615], ["Al", 0.2052, 0.0422, 0.713], ["O", 0.3332, 0.6317, 0.6419], ["Al", 0.8471, 0.749, 0.8829], ["Mg", 0.7944, 0.1302, 0.9172], ["Mg", 0.2651, 0.2767, 0.6663], ["O", 0.2545, 0.6042, 0.8374], ["O", 0.0158, 0.0241, 0.9594], ["O", 0.6424, 0.122, 0.7467], ["O", 0.1411, 0.8867, 0.6925], ["Mg", 0.4369, 0.728, 0.8138], ["O", 0.1598, 0.0615, 0.8651], ["Mg", 0.0032, 0.1053, 0.8692], ["Al", 0.1553, 0.926, 0.888], ["O", 0.8341, 0.1275, 0.6412], ["Al", 0.6792, 0.6882, 0.9461], ["O", 0.2043, 0.5275, 0.9091], ["O", 0.1192, 0.8149, 0.6406], ["O", 0.1807, 0.0975, 0.7999], ["Al", 0.454, 0.0376, 0.7322], ["O", 0.2685, 0.0458, 0.9134], ["O", 0.5258, 0.9697, 0.7048], ["O", 0.1628, 0.8713, 0.9607], ["Al", 0.9902, 0.6535, 0.657], ["O", 0.6253, 0.8295, 0.6382], ["O", 0.6346, 0.9628, 0.9072], ["Mg", 0.7926, 0.5648, 0.7208], ["O", 0.1946, 0.851, 0.8136], ["O", 0.3907, 0.1203, 0.708], ["O", 0.515, 0.3697, 0.8526], ["Al", 0.0266, 0.1816, 0.9462], ["Al", 0.0453, 0.012, 0.7742], ["O", 0.1654, 0.3449, 0.9593], ["O", 0.9039, 0.2168, 0.7166], ["O", 0.2987, 0.1312, 0.6445], ["Al", 0.3531, 0.7176, 0.7472], ["Al", 0.7164, 0.1095, 0.7101], ["O", 0.9946, 0.1767, 0.9092], ["O", 0.8335, 0.9087, 0.8651], ["Mg", 0.347, 0.2051, 0.8871], ["O", 0.4822, 0.3777, 0.906], ["O", 0.5821, 0.6974, 0.6874], ["O", 0.9356, 0.8599, 0.7961], ["Mg", 0.5158, 0.3456, 0.945], ["O", 0.6505, 0.8199, 0.9605], ["O", 0.4178, 0.1075, 0.7677], ["Al", 0.0113, 0.8666, 0.9459], ["Mg", 0.0477, 0.3677, 0.8918], ["O", 0.9902, 0.5032, 0.8117], ["O", 0.3495, 0.6122, 0.7773], ["Mg", 0.6366, 0.8168, 0.8795], ["Al", 0.3594, 0.1932, 0.7935], ["O", 0.6859, 0.3502, 0.9598], ["Mg", 0.4944, 0.8438, 0.9439], ["O", 0.7117, 0.2353, 0.6882]]}, "structure_after_r2scan": {"lattice_angstrom": [[9.567, 5.524, 0.0], [-9.567, 5.524, 0.0], [0.0, 0.0, 46.595]], "sites_fractional": [["Ga", 0.9964, 0.4964, 0.6002], ["Ga", 0.1596, 0.8266, 0.6017], ["Ga", 0.992, 0.9918, 0.6037], ["Ga", 0.1632, 0.3257, 0.6007], ["Ga", 0.3311, 0.6623, 0.6012], ["Ga", 0.3248, 0.1566, 0.6048], ["Ga", 0.4974, 0.4941, 0.6], ["Ga", 0.662, 0.8303, 0.5996], ["Ga", 0.498, 0.9975, 0.6035], ["Ga", 0.6579, 0.3249, 0.6034], ["Ga", 0.8303, 0.6611, 0.6019], ["Ga", 0.8329, 0.1612, 0.6033], ["N", 0.1659, 0.6638, 0.5879], ["N", 0.3296, 0.9943, 0.5897], ["N", 0.1611, 0.1581, 0.5888], ["N", 0.3313, 0.4957, 0.5876], ["N", 0.4935, 0.8302, 0.5876], ["N", 0.4904, 0.3238, 0.5886], ["N", 0.6655, 0.6634, 0.588], ["N", 0.8304, 0.9949, 0.5878], ["N", 0.6661, 0.1641, 0.5891], ["N", 0.8271, 0.4925, 0.5884], ["N", 0.9937, 0.8273, 0.5879], ["N", 0.9965, 0.329, 0.5884], ["Ga", 0.1672, 0.6671, 0.5461], ["Ga", 0.3334, 0.9998, 0.5473], ["Ga", 0.1663, 0.165, 0.547], ["Ga", 0.3331, 0.4996, 0.546], ["Ga", 0.4987, 0.8336, 0.5461], ["Ga", 0.4983, 0.3311, 0.5467], ["Ga", 0.6673, 0.6667, 0.546], ["Ga", 0.8341, 0.0, 0.5464], ["Ga", 0.6671, 0.1667, 0.5472], ["Ga", 0.8319, 0.4987, 0.5465], ["Ga", 0.9989, 0.8331, 0.5465], ["Ga", 0.999, 0.3322, 0.5464], ["N", 0.0, 0.5, 0.5327], ["N", 0.1667, 0.8333, 0.5327], ["N", 0.0, 0.0, 0.5327], ["N", 0.1667, 0.3333, 0.5327], ["N", 0.3333, 0.6667, 0.5327], ["N", 0.3333, 0.1667, 0.5327], ["N", 0.5, 0.5, 0.5327], ["N", 0.6667, 0.8333, 0.5327], ["N", 0.5, 0.0, 0.5327], ["N", 0.6667, 0.3333, 0.5327], ["N", 0.8333, 0.6667, 0.5327], ["N", 0.8333, 0.1667, 0.5327], ["Ga", 0.0, 0.5, 0.4907], ["Ga", 0.1667, 0.8333, 0.4907], ["Ga", 0.0, 0.0, 0.4907], ["Ga", 0.1667, 0.3333, 0.4907], ["Ga", 0.3333, 0.6667, 0.4907], ["Ga", 0.3333, 0.1667, 0.4907], ["Ga", 0.5, 0.5, 0.4907], ["Ga", 0.6667, 0.8333, 0.4907], ["Ga", 0.5, 0.0, 0.4907], ["Ga", 0.6667, 0.3333, 0.4907], ["Ga", 0.8333, 0.6667, 0.4907], ["Ga", 0.8333, 0.1667, 0.4907], ["N", 0.1667, 0.6667, 0.4769], ["N", 0.3333, 1.0, 0.4769], ["N", 0.1667, 0.1667, 0.4769], ["N", 0.3333, 0.5, 0.4769], ["N", 0.5, 0.8333, 0.4769], ["N", 0.5, 0.3333, 0.4769], ["N", 0.6667, 0.6667, 0.4769], ["N", 0.8333, 1.0, 0.4769], ["N", 0.6667, 0.1667, 0.4769], ["N", 0.8333, 0.5, 0.4769], ["N", 0.0, 0.8333, 0.4769], ["N", 1.0, 0.3333, 0.4769], ["Ga", 0.1667, 0.6667, 0.4349], ["Ga", 0.3333, 1.0, 0.4349], ["Ga", 0.1667, 0.1667, 0.4349], ["Ga", 0.3333, 0.5, 0.4349], ["Ga", 0.5, 0.8333, 0.4349], ["Ga", 0.5, 0.3333, 0.4349], ["Ga", 0.6667, 0.6667, 0.4349], ["Ga", 0.8333, 1.0, 0.4349], ["Ga", 0.6667, 0.1667, 0.4349], ["Ga", 0.8333, 0.5, 0.4349], ["Ga", 0.0, 0.8333, 0.4349], ["Ga", 1.0, 0.3333, 0.4349], ["N", 0.0, 0.5, 0.4212], ["N", 0.1667, 0.8333, 0.4212], ["N", 0.0, 0.0, 0.4212], ["N", 0.1667, 0.3333, 0.4212], ["N", 0.3333, 0.6667, 0.4212], ["N", 0.3333, 0.1667, 0.4212], ["N", 0.5, 0.5, 0.4212], ["N", 0.6667, 0.8333, 0.4212], ["N", 0.5, 0.0, 0.4212], ["N", 0.6667, 0.3333, 0.4212], ["N", 0.8333, 0.6667, 0.4212], ["N", 0.8333, 0.1667, 0.4212], ["Ga", 0.0, 0.5, 0.3792], ["Ga", 0.1667, 0.8333, 0.3792], ["Ga", 0.0, 0.0, 0.3792], ["Ga", 0.1667, 0.3333, 0.3792], ["Ga", 0.3333, 0.6667, 0.3792], ["Ga", 0.3333, 0.1667, 0.3792], ["Ga", 0.5, 0.5, 0.3792], ["Ga", 0.6667, 0.8333, 0.3792], ["Ga", 0.5, 0.0, 0.3792], ["Ga", 0.6667, 0.3333, 0.3792], ["Ga", 0.8333, 0.6667, 0.3792], ["Ga", 0.8333, 0.1667, 0.3792], ["N", 0.1667, 0.6667, 0.3655], ["N", 0.3333, 1.0, 0.3655], ["N", 0.1667, 0.1667, 0.3655], ["N", 0.3333, 0.5, 0.3655], ["N", 0.5, 0.8333, 0.3655], ["N", 0.5, 0.3333, 0.3655], ["N", 0.6667, 0.6667, 0.3655], ["N", 0.8333, 1.0, 0.3655], ["N", 0.6667, 0.1667, 0.3655], ["N", 0.8333, 0.5, 0.3655], ["N", 0.0, 0.8333, 0.3655], ["N", 1.0, 0.3333, 0.3655], ["H", 0.3333, 1.0, 0.3436], ["H", 0.1667, 0.1667, 0.3436], ["H", 0.3333, 0.5, 0.3436], ["H", 0.5, 0.8333, 0.3436], ["H", 0.6667, 0.6667, 0.3436], ["H", 0.6667, 0.1667, 0.3436], ["H", 0.8333, 0.5, 0.3436], ["H", 0.0, 0.8333, 0.3436], ["H", 1.0, 0.3333, 0.3436], ["Ga", 0.0093, 0.5077, 0.0001], ["Ga", 0.1708, 0.8406, 0.0005], ["Ga", 0.0042, 0.0063, 0.001], ["Ga", 0.1724, 0.3394, 0.0005], ["Ga", 0.3397, 0.6728, 0.0006], ["Ga", 0.3402, 0.169, 0.9995], ["Ga", 0.5084, 0.5079, 0.0002], ["Ga", 0.6674, 0.837, 0.0], ["Ga", 0.5004, 0.0059, 0.0014], ["Ga", 0.67, 0.3387, 0.9991], ["Ga", 0.8369, 0.6745, 0.0002], ["Ga", 0.8366, 0.1713, 0.9991], ["N", 0.1723, 0.6745, 0.0138], ["N", 0.3337, 0.0032, 0.0155], ["N", 0.1722, 0.1722, 0.0131], ["N", 0.3387, 0.5039, 0.0137], ["N", 0.5038, 0.8387, 0.0145], ["N", 0.5045, 0.3389, 0.0138], ["N", 0.6725, 0.674, 0.0147], ["N", 0.8361, 0.0049, 0.013], ["N", 0.6721, 0.1723, 0.0133], ["N", 0.8404, 0.5081, 0.0126], ["N", 0.0033, 0.8396, 0.014], ["N", 0.0035, 0.337, 0.0139], ["Ga", 0.1675, 0.668, 0.0556], ["Ga", 0.3332, 0.0004, 0.0563], ["Ga", 0.1682, 0.1677, 0.0554], ["Ga", 0.3344, 0.5004, 0.0556], ["Ga", 0.5005, 0.834, 0.0558], ["Ga", 0.5006, 0.3339, 0.0554], ["Ga", 0.6674, 0.6675, 0.056], ["Ga", 0.8332, 0.0006, 0.0554], ["Ga", 0.6677, 0.1676, 0.0553], ["Ga", 0.8342, 0.501, 0.0551], ["Ga", 0.0004, 0.8339, 0.0558], ["Ga", 0.0001, 0.3335, 0.0556], ["N", 0.0, 0.5, 0.0695], ["N", 0.1667, 0.8333, 0.0695], ["N", 0.0, 0.0, 0.0695], ["N", 0.1667, 0.3333, 0.0695], ["N", 0.3333, 0.6667, 0.0695], ["N", 0.3333, 0.1667, 0.0695], ["N", 0.5, 0.5, 0.0695], ["N", 0.6667, 0.8333, 0.0695], ["N", 0.5, 0.0, 0.0695], ["N", 0.6667, 0.3333, 0.0695], ["N", 0.8333, 0.6667, 0.0695], ["N", 0.8333, 0.1667, 0.0695], ["Ga", 0.0, 0.5, 0.1115], ["Ga", 0.1667, 0.8333, 0.1115], ["Ga", 0.0, 0.0, 0.1115], ["Ga", 0.1667, 0.3333, 0.1115], ["Ga", 0.3333, 0.6667, 0.1115], ["Ga", 0.3333, 0.1667, 0.1115], ["Ga", 0.5, 0.5, 0.1115], ["Ga", 0.6667, 0.8333, 0.1115], ["Ga", 0.5, 0.0, 0.1115], ["Ga", 0.6667, 0.3333, 0.1115], ["Ga", 0.8333, 0.6667, 0.1115], ["Ga", 0.8333, 0.1667, 0.1115], ["N", 0.1667, 0.6667, 0.1252], ["N", 0.3333, 1.0, 0.1252], ["N", 0.1667, 0.1667, 0.1252], ["N", 0.3333, 0.5, 0.1252], ["N", 0.5, 0.8333, 0.1252], ["N", 0.5, 0.3333, 0.1252], ["N", 0.6667, 0.6667, 0.1252], ["N", 0.8333, 1.0, 0.1252], ["N", 0.6667, 0.1667, 0.1252], ["N", 0.8333, 0.5, 0.1252], ["N", 0.0, 0.8333, 0.1252], ["N", 1.0, 0.3333, 0.1252], ["Ga", 0.1667, 0.6667, 0.1672], ["Ga", 0.3333, 1.0, 0.1672], ["Ga", 0.1667, 0.1667, 0.1672], ["Ga", 0.3333, 0.5, 0.1672], ["Ga", 0.5, 0.8333, 0.1672], ["Ga", 0.5, 0.3333, 0.1672], ["Ga", 0.6667, 0.6667, 0.1672], ["Ga", 0.8333, 1.0, 0.1672], ["Ga", 0.6667, 0.1667, 0.1672], ["Ga", 0.8333, 0.5, 0.1672], ["Ga", 0.0, 0.8333, 0.1672], ["Ga", 1.0, 0.3333, 0.1672], ["N", 0.0, 0.5, 0.181], ["N", 0.1667, 0.8333, 0.181], ["N", 0.0, 0.0, 0.181], ["N", 0.1667, 0.3333, 0.181], ["N", 0.3333, 0.6667, 0.181], ["N", 0.3333, 0.1667, 0.181], ["N", 0.5, 0.5, 0.181], ["N", 0.6667, 0.8333, 0.181], ["N", 0.5, 0.0, 0.181], ["N", 0.6667, 0.3333, 0.181], ["N", 0.8333, 0.6667, 0.181], ["N", 0.8333, 0.1667, 0.181], ["Ga", 0.0, 0.5, 0.223], ["Ga", 0.1667, 0.8333, 0.223], ["Ga", 0.0, 0.0, 0.223], ["Ga", 0.1667, 0.3333, 0.223], ["Ga", 0.3333, 0.6667, 0.223], ["Ga", 0.3333, 0.1667, 0.223], ["Ga", 0.5, 0.5, 0.223], ["Ga", 0.6667, 0.8333, 0.223], ["Ga", 0.5, 0.0, 0.223], ["Ga", 0.6667, 0.3333, 0.223], ["Ga", 0.8333, 0.6667, 0.223], ["Ga", 0.8333, 0.1667, 0.223], ["N", 0.1667, 0.6667, 0.2367], ["N", 0.3333, 1.0, 0.2367], ["N", 0.1667, 0.1667, 0.2367], ["N", 0.3333, 0.5, 0.2367], ["N", 0.5, 0.8333, 0.2367], ["N", 0.5, 0.3333, 0.2367], ["N", 0.6667, 0.6667, 0.2367], ["N", 0.8333, 1.0, 0.2367], ["N", 0.6667, 0.1667, 0.2367], ["N", 0.8333, 0.5, 0.2367], ["N", 0.0, 0.8333, 0.2367], ["N", 1.0, 0.3333, 0.2367], ["H", 0.3333, 1.0, 0.2586], ["H", 0.1667, 0.1667, 0.2586], ["H", 0.3333, 0.5, 0.2586], ["H", 0.5, 0.8333, 0.2586], ["H", 0.6667, 0.6667, 0.2586], ["H", 0.6667, 0.1667, 0.2586], ["H", 0.8333, 0.5, 0.2586], ["H", 0.0, 0.8333, 0.2586], ["H", 1.0, 0.3333, 0.2586], ["O", 0.4474, 0.1412, 0.8194], ["O", 0.4848, 0.0907, 0.8732], ["Al", 0.0031, 0.2292, 0.7459], ["Al", 0.5016, 0.5217, 0.7059], ["Al", 0.549, 0.2299, 0.8495], ["O", 0.4832, 0.9203, 0.8057], ["O", 0.9462, 0.0668, 0.7585], ["O", 0.725, 0.9651, 0.6888], ["O", 0.0324, 0.5037, 0.9606], ["O", 0.0307, 0.5264, 0.6398], ["Mg", 0.8954, 0.3808, 0.6998], ["O", 0.5274, 0.524, 0.6401], ["Mg", 0.0197, 0.5131, 0.7676], ["O", 0.0385, 0.2874, 0.8529], ["O", 0.3166, 0.8507, 0.7449], ["O", 0.5259, 0.0148, 0.6427], ["O", 0.1247, 0.1033, 0.689], ["O", 0.8232, 0.4199, 0.7395], ["O", 0.1915, 0.3532, 0.7425], ["O", 0.6014, 0.6852, 0.8], ["O", 0.6146, 0.6293, 0.8558], ["Mg", 0.9357, 0.0778, 0.6743], ["O", 0.5635, 0.8011, 0.7456], ["O", 0.935, 0.7545, 0.8505], ["O", 0.7594, 0.6766, 0.7498], ["Al", 0.5494, 0.815, 0.708], ["Al", 0.3379, 0.4425, 0.7665], ["O", 0.3572, 0.8684, 0.9183], ["O", 0.1335, 0.9716, 0.7475], ["Mg", 0.0657, 0.6851, 0.8402], ["Al", 0.7945, 0.4098, 0.8137], ["O", 0.9922, 0.9787, 0.6429], ["Mg", 0.7745, 0.771, 0.8287], ["O", 0.941, 0.3082, 0.7692], ["O", 0.9886, 0.8342, 0.9083], ["Mg", 0.0836, 0.9334, 0.8288], ["Mg", 0.5519, 0.4992, 0.8196], ["O", 0.7691, 0.5416, 0.8876], ["Al", 0.1584, 0.4833, 0.6534], ["O", 0.8389, 0.3186, 0.9052], ["O", 0.9433, 0.5915, 0.6929], ["Al", 0.6572, 0.4882, 0.6564], ["Al", 0.5329, 0.0842, 0.7918], ["O", 0.3674, 0.6684, 0.7107], ["Al", 0.8356, 0.4327, 0.8788], ["O", 0.6275, 0.4801, 0.6934], ["O", 0.3689, 0.1622, 0.9614], ["Mg", 0.2558, 0.6713, 0.8798], ["Al", 0.1895, 0.5157, 0.9459], ["O", 0.2043, 0.8194, 0.8697], ["Al", 0.8673, 0.6834, 0.7783], ["O", 0.0096, 0.5126, 0.8668], ["O", 0.8648, 0.1846, 0.9582], ["Al", 0.2242, 0.4877, 0.7133], ["O", 0.6926, 0.2548, 0.7933], ["Al", 0.5876, 0.4978, 0.8821], ["O", 0.6837, 0.6972, 0.9083], ["Al", 0.6651, 0.9921, 0.6547], ["O", 0.4879, 0.5235, 0.7434], ["Mg", 0.851, 0.371, 0.9454], ["O", 0.3938, 0.3591, 0.7915], ["Al", 0.6126, 0.6888, 0.7619], ["O", 0.1565, 0.5771, 0.7374], ["Mg", 0.1995, 0.8702, 0.7737], ["O", 0.162, 0.3353, 0.64], ["Al", 0.5002, 0.6594, 0.654], ["Mg", 0.5186, 0.1553, 0.6712], ["O", 0.552, 0.5248, 0.9617], ["O", 0.8469, 0.726, 0.9606], ["O", 0.8235, 0.62, 0.642], ["O", 0.7342, 0.3347, 0.8482], ["Al", 0.3305, 0.9914, 0.9431], ["O", 0.6185, 0.3278, 0.6417], ["Al", 0.7731, 0.2707, 0.7595], ["Al", 0.4782, 0.9458, 0.8907], ["O", 0.3344, 0.4295, 0.6915], ["O", 0.7594, 0.5433, 0.8035], ["O", 0.4551, 0.817, 0.8648], ["Al", 0.0764, 0.4466, 0.8372], ["Mg", 0.1079, 0.7201, 0.7204], ["O", 0.0949, 0.4416, 0.6874], ["Al", 0.1322, 0.9672, 0.6599], ["O", 0.4712, 0.9864, 0.9633], ["O", 0.0136, 0.6896, 0.762], ["Mg", 0.3553, 0.9139, 0.8375], ["O", 0.3358, 0.6565, 0.9615], ["Al", 0.1968, 0.03, 0.7134], ["O", 0.3302, 0.626, 0.642], ["Al", 0.8408, 0.7436, 0.8832], ["Mg", 0.7857, 0.1223, 0.9172], ["Mg", 0.2569, 0.2673, 0.6668], ["O", 0.2427, 0.5952, 0.8374], ["O", 0.0117, 0.0218, 0.9596], ["O", 0.6362, 0.1119, 0.7461], ["O", 0.1319, 0.8757, 0.6923], ["Mg", 0.4261, 0.7154, 0.8139], ["O", 0.1505, 0.0546, 0.865], ["Mg", 0.9922, 0.0962, 0.8689], ["Al", 0.1505, 0.9223, 0.8881], ["O", 0.829, 0.1205, 0.6416], ["Al", 0.6757, 0.6859, 0.9461], ["O", 0.1947, 0.5185, 0.9091], ["O", 0.1155, 0.8104, 0.6405], ["O", 0.169, 0.0855, 0.7993], ["Al", 0.4463, 0.0267, 0.7326], ["O", 0.2637, 0.0438, 0.9133], ["O", 0.5174, 0.9597, 0.7048], ["O", 0.1586, 0.87, 0.961], ["Al", 0.9877, 0.6495, 0.6575], ["O", 0.6206, 0.8236, 0.6385], ["O", 0.6253, 0.9535, 0.9077], ["Mg", 0.7856, 0.5541, 0.7212], ["O", 0.1841, 0.8413, 0.814], ["O", 0.3817, 0.1084, 0.7084], ["O", 0.5007, 0.3567, 0.8537], ["Al", 0.0209, 0.1779, 0.946], ["Al", 0.0337, 0.998, 0.7737], ["O", 0.1592, 0.3409, 0.9595], ["O", 0.8997, 0.2035, 0.7146], ["O", 0.2934, 0.1252, 0.6446], ["Al", 0.3449, 0.7064, 0.7473], ["Al", 0.709, 0.0996, 0.7099], ["O", 0.986, 0.1696, 0.9092], ["O", 0.8239, 0.8998, 0.8655], ["Mg", 0.3375, 0.2047, 0.8869], ["O", 0.4719, 0.3755, 0.9069], ["O", 0.5761, 0.6884, 0.688], ["O", 0.9239, 0.8476, 0.796], ["Mg", 0.5126, 0.3431, 0.9451], ["O", 0.645, 0.816, 0.9608], ["O", 0.4098, 0.0961, 0.768], ["Al", 0.0076, 0.8649, 0.9457], ["Mg", 0.0374, 0.3597, 0.8916], ["O", 0.9778, 0.4886, 0.8116], ["O", 0.3409, 0.5998, 0.7771], ["Mg", 0.6272, 0.8071, 0.8795], ["Al", 0.3481, 0.1806, 0.7934], ["O", 0.6826, 0.3479, 0.9602], ["Mg", 0.4886, 0.8393, 0.9437], ["O", 0.7048, 0.2245, 0.6877]]}, "definitions": "The barrier for holes is the channel's valence edge less the insulator's, and that for electrons is the insulator's conduction edge less the channel's. By our own rule, the glass's valence edge passes over one filled level for every 20 anions, which in oxides usually puts it 0.2 to 0.7 eV under the highest, and with nitrogen can put it further. Its conduction edge passes over up to as many empty levels that are spread over fewer than ten atoms.", "run_times": ["r²SCAN and HSE06 on the channel's crystal (4 atoms): 11 s on 16 vCPUs (Intel Xeon).", "melt, quench and vibrations of the glass with PET-MAD, 6 runs (131 atoms): 1,795 to 3,274 s each on 4 vCPUs (AMD EPYC, Intel Xeon).", "r²SCAN relaxation of the glass in the DFT code, 6 runs (131 atoms): 74 to 202 s each on 16 vCPUs (AMD EPYC, Intel Xeon).", "levels of the glass in the DFT code, once with HSE06 and twice with dielectric-dependent PBE0, 6 runs (131 atoms): 227 to 406 s each on 16 vCPUs (AMD EPYC).", "melt and quench of the insulator on the channel with PET-MAD, 10 runs (308 atoms): 915 to 2,084 s each on 16 vCPUs (AMD EPYC, Intel Xeon).", "r²SCAN relaxation of the stack in the DFT code, 10 runs (398 atoms): 268 to 1,074 s each on 16 vCPUs (AMD EPYC, Intel Xeon)."]}